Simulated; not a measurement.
{"property": "core-level binding energies and their shifts (XPS)", "surface": "bare Cu(111)", "species": "RuO4 (ruthenium tetroxide), adsorbed whole. Its Ru is bonded to 1 Cu of the surface; 3 of its O are each bonded to 3 Cu of the surface.", "structure_from": "r²SCAN+rVV10 in our DFT code relaxed it, after a search with a learned potential. It's the lowest structure found in which the adsorbate stays whole, and its reactions, which may lead lower, weren't searched for. In that functional it lies at -3.62 eV from the clean slab and the free adsorbate.", "series": ["Core levels after adsorption of compounds of Ru on bare Cu(111), changing the ligands", "Core levels after adsorption of RuO4 on the close-packed faces of bare metals, changing the metal", "Core levels after adsorption of RuO4 on the metals, nitrides and oxides that meet in selective deposition, changing the surface"], "slab": "The slab was cut from the bulk crystal, with 4 atomic layers. The lowest 2 are held at the bulk's places. Here its cell has 64 Cu, Ru and 4 O in all, on 0.88 nm², which makes 1.14 of the added species per nm².", "definition": "A binding energy is the energy that takes one electron out of that atom's core shell, with the other electrons relaxed and the nuclei held, as in the main line of an X-ray photoelectron spectrum (XPS). It counts from the Fermi level. For a shift from a gas, the clean face's work function is added. A shift is this line less the other, so that a positive one is a higher binding energy. Its initial-state part is the change in the depth of the shell's Kohn–Sham level without a hole, and its final-state part is the rest, which is negative where the hole is better screened. Satellites, multiplets and vibrations are left out.", "method": "Plane-wave PAW DFT in VASP 6.6.1, in r²SCAN, RPBE and PBEsol, all on that one structure, with a cutoff of 450 eV, real-space projectors, Gaussian smearing of 0.15 eV, a shifted 4×4 mesh, and the Coulomb kernel cut off across the vacuum. The PAW files are Cu, Ru and O. Each energy is the difference of two self-consistent total energies, with and without the hole (ΔSCF). The hole is spherical and has no spin, and the rest of the core is frozen. The runs have no spin. The electron goes to the Fermi level. Our own classical correction, for a charge and its mirror image with the calculated dipole, takes out the repulsion of the hole's periodic images. Charges are Bader's, from critic2, and count the hole's own. They're only a rough guide to a shift, since a hole makes its atom's basin swell, and the border between two atoms of one element moves easily. So a species' gain of Bader electrons overstates what the hole draws from the slab, most of all where its atom is bonded to the surface. A bond here is a distance within about 0.4 Å of the sum of two covalent radii.", "scale": "The calculation gives only differences, so each functional is made to match one measured line of each element, which no shift depends on: Ru 3d5/2 at 280 eV from the Fermi level in ruthenium (as given by the X-Ray Data Booklet); O 1s at 539.9 eV in H2O gas (as given by Ozaki et al., 2016); Cu 2p3/2 at 932.7 eV from the Fermi level in copper (as given by the X-Ray Data Booklet).", "known_errors": "Our lab check was on faces of metals, clean and with atoms or small molecules. r²SCAN missed 19 measured shifts of the substrate's own top atoms by 0.07 eV on average, or 20% of their mean size (RPBE by 0.06 eV and PBEsol by 0.06 eV), and by 0.1 at most, and had the right sign in 15 of the 15 of 0.2 eV or more. It missed 34 binding energies by 0.20 eV on average, or 0.05% (RPBE by 0.26 eV and PBEsol by 0.27 eV), and by 0.7 at most. In a change of those from one species or surface to another it missed by 0.29 eV, or 23% of the changes' mean size. That met our own marks. It had no case like this one, with such a species on this sort of substrate, so these values' errors may be larger. A transition metal's own line in a compound is less sure: r²SCAN missed 6 measured shifts of Ti, Cr, Fe and Co between gases by 0.45 eV on average, or 18% (HSE06 by 0.30 eV). The scale of Ru is set in a metallic crystal, and carries over to other materials less well. On such scales r²SCAN's binding energies of gases were off from measurements by -0.1 to +0.1 eV for Sn, -1.2 to -0.3 eV for Ti, -1.1 to -0.3 eV for Cr, +0.3 to +0.4 eV for Fe and +0.2 to +0.9 eV for Co (at most 0.3%), and no other element was tested. A distance between such a line and another element's has that error too, and shifts between like compounds should be surer. On the molecules by which we chose the PAW files, r²SCAN's shifts differed on average from those of all-electron PySCF, whose whole core relaxes, by 0.34 eV for Ru (5%; 3 molecules; 0.07 eV in the final-state part alone), 0.03 eV for O (2%; 8 molecules; 0.05 eV in the final-state part alone) and 0.09 eV for Cu (16%; 3 molecules; 0.10 eV in the final-state part alone). In tests on Al, Cu or Ru, a line moved by 0.02 eV on average and 0.07 at most with the holes twice as far apart, at the same coverage (6 holes, in PBEsol); by 0.01 eV on average and 0.02 at most with a finer k-mesh (6 holes, in PBEsol); by 0.04 eV on average and 0.14 at most with a cutoff of 600 eV and exact projectors (6 holes, in r²SCAN). At the top of a tall species the holes' distance moved one by 0.11 eV. No thicker slab of a metal was tested. No shift of a surface species from a free molecule was checked against measurements, and such a one also has the error of the face's vacuum level. The lines are for this coverage, and include the field of the species in the other cells. In three PBEsol tests outside metals, a quarter of the coverage moved a line by 0.14 to 0.37 eV, or 14 to 27% of the species' change to the vacuum level. A line also depends on its structure: bonds 0.02 Å shorter moved one molecule's Hf 4f by 0.22 eV.", "substrate": {"about": "Its own lines are of a hole in a supercell of 64 atoms of the bulk crystal, at the slab's calculated lattice. The scales' crystals have lattices of their own, so even a pure metal's line can differ a little from the one that sets its scale.", "binding_energy_eV": {"Cu 2p3/2": {"r²SCAN": 932.8, "RPBE": 932.81, "PBEsol": 932.81}}, "clean_face's_work_function_eV": {"r²SCAN": 4.85, "RPBE": 4.61, "PBEsol": 4.92}, "work_function_with_the_species_in_r²SCAN_eV": 5.48}, "lines": [{"line": "Ru 3d5/2", "atom": "Ru1", "which_is": "Ru in RuO4, bonded to 4 O, and to Cu of the surface", "atoms_like_it_with_itself": 1, "bond_lengths_ang": {"O": [1.66, 1.91, 1.91, 1.91], "surface Cu": [2.66]}, "height_over_the_clean_face's_outermost_heavy_atom_ang": 2.5, "binding_energy_eV": {"r²SCAN": 281.62, "RPBE": 281.43, "PBEsol": 281.39}, "shifts": [{"from": "free RuO4's Ru bonded to 4 O", "eV": {"r²SCAN": -9.18, "RPBE": -8.84, "PBEsol": -8.53}, "initial-state_part_in_r²SCAN_eV": -5.08, "final-state_part_in_r²SCAN_eV": -4.1}], "in_r²SCAN": {"bader_charge_without_and_with_the_hole_e": [1.68, 1.27], "species'_gain_of_bader_electrons_with_the_hole": 1.05, "correction_for_the_hole's_images_already_included_eV": 0.0}}, {"line": "O 1s", "atom": "O2", "which_is": "O in RuO4, bonded to Ru, and to 3 Cu of the surface", "atoms_like_it_with_itself": 3, "bond_lengths_ang": {"Ru": [1.91], "surface Cu": [1.98, 1.98, 2.21]}, "height_over_the_clean_face's_outermost_heavy_atom_ang": 1.4, "binding_energy_eV": {"r²SCAN": 529.66, "RPBE": 529.79, "PBEsol": 530.04}, "shifts": [{"from": "free RuO4's O bonded to Ru", "eV": {"r²SCAN": -4.81, "RPBE": -4.75, "PBEsol": -4.45}, "initial-state_part_in_r²SCAN_eV": -1.68, "final-state_part_in_r²SCAN_eV": -3.13}], "in_r²SCAN": {"bader_charge_without_and_with_the_hole_e": [-0.97, -0.7], "species'_gain_of_bader_electrons_with_the_hole": 0.79, "correction_for_the_hole's_images_already_included_eV": 0.0}}, {"line": "O 1s", "atom": "O3", "which_is": "O in RuO4, bonded to Ru", "atoms_like_it_with_itself": 1, "bond_lengths_ang": {"Ru": [1.66]}, "height_over_the_clean_face's_outermost_heavy_atom_ang": 4.2, "doubt": "The hole draws much of an electron from the slab, although it lies over 4 Å above the surface. That state may be weak in a spectrum, whose main line would then lie higher.", "binding_energy_eV": {"r²SCAN": 529.52, "RPBE": 529.67, "PBEsol": 529.83}, "shifts": [{"from": "free RuO4's O bonded to Ru", "eV": {"r²SCAN": -4.95, "RPBE": -4.87, "PBEsol": -4.67}, "initial-state_part_in_r²SCAN_eV": -1.64, "final-state_part_in_r²SCAN_eV": -3.31}], "in_r²SCAN": {"bader_charge_without_and_with_the_hole_e": [-0.65, -0.51], "species'_gain_of_bader_electrons_with_the_hole": 0.88, "correction_for_the_hole's_images_already_included_eV": -0.02}}, {"line": "Cu 2p3/2", "atom": "Cu4", "which_is": "surface Cu bonded to 9 Cu, and to 3 O and Ru of the species", "atoms_like_it_with_itself": 1, "bond_lengths_ang": {"Cu": "2.38 to 2.60", "species O": [2.21, 2.21, 2.23], "species Ru": [2.66]}, "height_over_the_clean_face's_outermost_heavy_atom_ang": -0.2, "binding_energy_eV": {"r²SCAN": 932.43, "RPBE": 932.44, "PBEsol": 932.47}, "shifts": [{"from": "the substrate's own line", "eV": {"r²SCAN": -0.37, "RPBE": -0.37, "PBEsol": -0.34}, "initial-state_part_in_r²SCAN_eV": -0.44, "final-state_part_in_r²SCAN_eV": 0.07}], "in_r²SCAN": {"bader_charge_without_and_with_the_hole_e": [0.31, 0.81], "correction_for_the_hole's_images_already_included_eV": 0.0}}, {"line": "Cu 2p3/2", "atom": "Cu5", "which_is": "surface Cu bonded to 9 Cu, and to O of the species", "atoms_like_it_with_itself": 6, "bond_lengths_ang": {"Cu": "2.45 to 2.61", "species O": [1.98]}, "height_over_the_clean_face's_outermost_heavy_atom_ang": 0.1, "binding_energy_eV": {"r²SCAN": 932.4, "RPBE": 932.42, "PBEsol": 932.43}, "shifts": [{"from": "the substrate's own line", "eV": {"r²SCAN": -0.4, "RPBE": -0.39, "PBEsol": -0.38}, "initial-state_part_in_r²SCAN_eV": -0.37, "final-state_part_in_r²SCAN_eV": -0.03}], "in_r²SCAN": {"bader_charge_without_and_with_the_hole_e": [0.21, 0.7], "correction_for_the_hole's_images_already_included_eV": 0.0}}], "agreement_of_the_functionals": {"shifts_whose_sign_they_agree_on": 5, "shifts_whose_sign_they_disagree_on": 0, "their_mean_span": "0.27 eV, or 7% of the shifts' mean size"}, "clean_face's_top_atoms'_binding_energies_in_r²SCAN_eV": ["Cu bonded to 9 Cu, 0.0 Å deep: 932.48", "Cu bonded to 12 Cu, 2.0 Å deep: 932.77"], "structure": {"about": "In Å, with z along the outward normal. The atoms with lines are numbered, and the rest of the species and the slab's nearest atoms follow.", "cell_ang": [[10.07, 0.0, 0.0], [-5.035, 8.721, 0.0], [0.0, 0.0, 21.0]], "atoms": ["Ru1 0.00 0.00 0.00", "O2 -1.36 -0.78 -1.09", "O3 0.03 -0.01 1.66", "Cu4 -0.01 0.01 -2.66", "Cu5 -1.29 -2.24 -2.42", "O -0.01 1.57 -1.09", "O 1.36 -0.79 -1.09", "Cu -1.32 2.24 -2.42", "Cu 1.26 -2.24 -2.43", "Cu 2.57 0.02 -2.43", "Cu 1.29 2.24 -2.42", "Cu -2.60 0.02 -2.42", "Cu -1.28 0.74 -4.53", "Cu -0.01 -1.47 -4.54", "Cu 1.26 0.74 -4.54", "Cu -2.53 -4.35 -2.52", "Cu -0.02 -4.37 -2.50", "Cu -1.27 -3.62 -4.52", "Cu -3.82 -2.19 -2.52", "Cu -2.51 -1.44 -4.51", "Cu -6.28 -2.19 -2.52", "Cu -5.05 -4.32 -2.52", "Cu -5.04 -5.82 -4.51", "Cu -7.57 -1.44 -4.51", "Cu -3.78 -3.63 -4.54", "Cu 1.25 -3.61 -4.51"]}, "run_times": ["the ground state of a slab in VASP, in PBEsol and then RPBE and then r²SCAN (69 atoms): 3,030 s on 16 vCPUs (AMD EPYC).", "a core hole of a slab in VASP, in PBEsol and then RPBE and then r²SCAN, 5 runs (69 atoms): 1,181 to 2,512 s each on 16 vCPUs (AMD EPYC, Intel Xeon)."]}